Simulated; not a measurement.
{"formula": "Y3Mg3IrCuGa", "space_group": "P-6", "property": "optical response and colour of a metal", "method": {"name": "r²SCAN", "program": "dft", "known_error": "In our tests on 21 metals, its reflectance near 633 nm missed the measured one by 4 percentage points in the median, but by 19 to 28 in copper, TiN and AuAl₂, and in an earlier test by 38 in VN."}, "notes": ["The spectrum is that of independent particles, without local fields or spin–orbit coupling. The free electrons' damping isn't calculated, but taken as 0.1 eV. The transitions between bands are smeared by 0.1 eV, and their lifetimes, which would smooth peaks and dips, are left out.", "A reflectance is a flat surface's at normal incidence, and the colour is that of its mirror reflection in daylight. They and ε are means over polarisations. The film is free-standing and has that mean ε, and the sunlight is AM1.5G. The sphere is far smaller than the wavelength, and a value for a range is a mean over photon energy.", "The lowest plasmon is taken as the first energy at which ε₁ rises through zero with an ε₂ under 2, or under 5 if that zero is sharp. The strongest peak of energy loss can lie far higher. Over 8 eV ε₁ often grazes zero, so the plasmon can be many eV wide, and another zero could have counted. Its energy hasn't been tested against measurement."], "structure": {"cell": {"a": 7.589, "c": 3.896}, "sites": [["Y", "3j", 0.3112, 0.0713, 0], ["Mg", "3k", 0.088, 0.663, 0.5], ["Ir", "1b", 0, 0, 0.5], ["Cu", "1c", "1/3", "2/3", 0], ["Ga", "1f", "2/3", "1/3", 0.5]], "relaxed_in": "r²SCAN", "starting_structure": "a calculated one from the Open Quantum Materials Database"}, "values": {"unscreened_plasma_energy_of_free_electrons_eV": 3.45, "least_unscreened_plasma_energy_over_polarisations_eV": 2.76, "polarisation_of_plasmon_and_onset": "along c", "lowest_plasmon_eV": 13.51, "interband_onset_eV": null, "reflectance_percent": {"450 nm": 57, "550 nm": 62, "633 nm": 59, "650 nm": 58}, "permittivity_at_633_nm": {"ε1": -3.8, "ε2": 22}, "interband_ε2": {"0.5 eV": 87, "0.75 eV": 58, "1 eV": 28, "1.25 eV": 26, "1.5 eV": 22, "2 eV": 22, "3 eV": 9.5, "5 eV": 5.8}, "plasmonic_quality_−ε1/ε2_at_633_nm": 0.17, "colour_CIELAB": {"L*": 83, "a*": -3, "b*": 3, "C*": 4}, "sunlight_absorbed_by_an_opaque_piece_percent": 37, "daylight_through_a_10_nm_film_percent": 23, "width_of_hyperbolic_range_eV": 0.0, "absorption_of_a_small_sphere_in_water_um2_per_um3": {"400 to 700 nm": 19, "700 to 1350 nm": 5.6}, "mean_interband_ε2_from_800_to_2500_nm": 40}, "ground_state": {"method": "r²SCAN", "program": "dft", "energy_above_hull_meV_per_atom": 10, "magnetic_order": "none"}, "notes_on_the_results": {"notes": ["The free electrons' plasma energy is 3.45 eV (2.8 across c and 4.5 along c). The plasmon is given for light polarised along c, where the crystal conducts best. With the transitions between bands, the lowest plasmon lies at 13.51 eV, where that polarisation's ε₁ rises through zero and ε₂, with the free electrons' part, is 0.49.", "For light polarised along c, the ε₂ of the transitions between bands is already over 1 at 0.3 eV, the lowest energy that is looked at, so no onset is given. A clear window, in which it stays under 1 just above the plasmon, is looked for only where the plasmon lies under 5 eV.", "At 633 nm, depending on the polarisation, it reflects 60% across c and 56% along c, a contrast of 3 points by the unrounded values.", "The absorption of a small sphere of it in water has no strong, clear peak between 0.5 and 5 eV, but rises to 79 μm² per μm³ by 5 eV. The sphere's plasmon needs ε₁ near −3.5 and a small ε₂."]}, "run_times": {"this_property": ["r²SCAN single point with independent-particle optics (9 atoms, 396 k-points, 76 empty bands, k·p interpolation between the k-points): 30 min on 4 vCPUs (AMD EPYC)."]}}